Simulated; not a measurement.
{"formula": "PuTeO5", "space_group": "Pbcm", "property": "Bader charges", "method": {"name": "r²SCAN+rVV10, with Bader's analysis of the density", "program": "our DFT code", "known_error": "In our tests on over 100 crystals, our DFT code's and VASP's mean charges of an element differed by 0.01 e in the median, and by about 0.3 e at most, in perchlorates, where our DFT code's match a calculation with all the electrons."}, "notes": ["Sites are numbered by element in the order of the structure's list, and are given only where an element's atoms differ by 0.05 e or more.", "A Bader charge is not an oxidation state: in a salt it's usually smaller, and in an alloy it also counts how the atoms share the space.", "Our own script averages the atoms' charges, and gives any maximum of the density on a bond between two like atoms of a non-metal or metalloid to those atoms.", "The values leave out spin–orbit coupling.", "The remaining notes are on the crystal's structure and ground state.", "A partly filled 5f shell has several states in r²SCAN, and a calculation can end in one that is up to 0.1 eV per atom above the lowest, with another gap and another ranking of the magnetic orders.", "r²SCAN puts the filled 5f levels of plutonium too high and the empty ones too low, so the real gap may be much wider than r²SCAN's, as it was by 1.5 to 2 eV in our tests of three dioxides.", "r²SCAN+rVV10 can choose the wrong magnetic order, or give one to a crystal that really has none."], "caution": "The crystal's structure or ground state is in some doubt; see the notes after the results.", "values": {"mean_charges_e": {"Pu": 2.78, "Te": 2.49, "O": -1.05}, "charges_of_unlike_sites_e": {"O1": -0.79, "O2": -1.24, "O3": -0.83, "O4": -1.2}, "mean_basin_volumes_Å3": {"Pu": 14.1, "Te": 18.0, "O": 14.4}}, "structure": {"cell": {"a": 5.292, "b": 10.077, "c": 7.802}, "sites": [["Pu", "4d", 0.0306, 0.0107, 0.25], ["Te", "4c", 0.3708, 0.25, 0], ["O", "4d", 0.2383, 0.6117, 0.25], ["O", "4d", 0.2662, 0.2173, 0.25], ["O", "4d", 0.3054, 0.9112, 0.25], ["O", "8e", 0.1555, 0.1001, 0.5197]], "relaxed_in": "r²SCAN+rVV10", "starting_structure": "a guess, made by putting other elements into another crystal's structure, and relaxing or resizing it with learned potentials"}, "ground_state": {"method": "r²SCAN+rVV10", "program": "our DFT code", "energy_above_hull_meV_per_atom": 42, "magnetic_order": "ferromagnetic"}, "notes_on_the_results": {"notes": ["The remaining notes are on the crystal's structure and ground state.", "The ground state's moments on plutonium are the spins alone, without the orbital moments that spin–orbit coupling brings. The real moments on plutonium, and their order, may be quite different, or they may vanish."]}, "run_times": {"this_property": ["Our DFT code, r²SCAN+rVV10 single point with Bader charges (28 atoms, 96 k-points, spin-polarised): 2.1 min on 16 vCPUs (Intel Xeon)."]}}